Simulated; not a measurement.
{"formula": "Li2LaBiSe4", "space_group": "P2/m", "property": "band gap", "method": {"name": "HSE06, without phonons or spin–orbit coupling, but for the values that name the coupling", "program": "dft", "known_error": "In our tests on 56 compounds of Tl, Pb or Bi, HSE06 without spin–orbit coupling missed the measured gap by 0.5 eV on average, and was usually too wide."}, "notes": ["The change that spin–orbit coupling makes to the gap is from HSE06 made self-consistent with it.", "In our tests on 16 gaps under 4 eV, HSE06 with the coupling was 0.2 eV narrower than measured on average, and it can be 1 eV narrower in an ionic crystal.", "Coordinates of k are in the reciprocal axes of the conventional cell."], "structure": {"cell": {"a": 6.948, "b": 4.193, "c": 7.239, "beta": 110.27}, "sites": [["Li", "1a", 0, 0, 0], ["Li", "1f", 0, 0.5, 0.5], ["La", "1e", 0.5, 0.5, 0], ["Bi", "1g", 0.5, 0, 0.5], ["Se", "2m", 0.2358, 0, 0.7405], ["Se", "2n", 0.2353, 0.5, 0.2514]], "relaxed_in": "r²SCAN+rVV10", "starting_structure": "a calculated one from the Alexandria database"}, "values": {"band_gap_eV": 1.95, "gap_type": "indirect", "valence_top_at": "zone-boundary point k = (0, 0.5, 0)", "conduction_bottom_at": "zone-boundary point k = (0.5, 0, 0)", "least_direct_gap_eV": 2.57, "least_direct_gap_at": "zone-boundary point k = (0, 0, 0.5)", "band_gap_with_spin_orbit_eV": 1.5, "least_direct_gap_with_spin_orbit_eV": 1.99}, "ground_state": {"method": "r²SCAN+rVV10", "program": "dft", "energy_above_hull_meV_per_atom": 25, "band_gap_eV": 1.71, "band_gap_with_spin_orbit_eV": 1.28, "magnetic_order": "none"}, "run_times": {"this_property": ["HSE06 single point with band energies (8 atoms, 48 k-points, bands at 5 k-points): 12 s on 16 vCPUs (AMD EPYC).", "HSE06 single point (8 atoms, 16 k-points): 6 s on 16 vCPUs (AMD EPYC).", "HSE06+SOC single point (8 atoms, 16 k-points): 35 s on 16 vCPUs (AMD EPYC).", "Together these used 14 vCPU-minutes."]}}